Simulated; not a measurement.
{"formula": "Pb2ZrTiO6", "space_group": "R3m", "property": "a dopant's or impurity's charge states, levels and formation energy", "of": {"defect": "K on Ti's site"}, "series": ["Guests on Ti's site in Pb2ZrTiO6 (R3m)", "K on Ti's site in different crystals"], "results": {"r²SCAN": {"method": {"name": "r²SCAN supercell at one k-point, searched from several starting structures in PBEsol, corrected for its size, and set against HSE06's band edges", "program": "VASP 6.6.1 for the supercells and the alignment of the band edges, and our DFT code for the host's permittivities, gap in HSE06 and competing phases, with our own scripts for the search, the relaxations and the size correction", "known_error": "As it's run here, against 16 measured levels of s and p elements on a site (12 in Si or Ge), this method was 0.09 eV off on average, or 7% of the gap (34% at worst), where guessing mid-gap is 31% off. That passed our mark. It gave no value for 2 more. The tests of the method as it's run here weren't blind: the calculation, and our rules for which values count, were refined after results on those cases had been seen, though nothing was fitted to them. Formation energies were checked only for 8 interstitial 3d metals in Si, and were 0.43 eV (16%) from measured ones on average, and mostly too low.", "formation_energies": "They are VASP's, and aren't shifted to our DFT code's, since no repeat in that code gave one. Only one of the host's elements is set by our DFT code's formation energy of the host. VASP's PAW files here are lighter, and on 247 binary compounds such files' formation energies differed from our DFT code's by 2% on average, but by up to 0.6 eV an ion in oxides."}, "values": {"stable_charges": null, "transition_levels": null, "formation_energy_with_fermi_level_at_valence_band_top_eV": null, "formation_energy_with_fermi_level_in_mid_gap_eV": null}}, "HSE06": {"method": {"name": "HSE06 supercell at one k-point, with the atoms relaxed from where r²SCAN left them after a search in PBEsol, and also from where the other hybrid did, and corrected for its size", "program": "Our DFT code, after the semilocal runs in VASP 6.6.1, with our own scripts for the search, the relaxations and the size correction", "known_error": "As it's run here, against 18 measured levels of s and p elements on a site (13 in Si or Ge), this method was 0.08 eV off on average, or 9% of the gap (36% at worst), and mostly too high, where guessing mid-gap is 32% off. That passed our mark. The tests of the method as it's run here weren't blind: the calculation, and our rules for which values count, were refined after results on those cases had been seen, though nothing was fitted to them."}, "values": {"stable_charges": null, "transition_levels": null}}, "DD-RSH-CAM": {"method": {"name": "DD-RSH-CAM supercell at one k-point, with the atoms relaxed from where r²SCAN left them after a search in PBEsol, and corrected for its size", "program": "Our DFT code, after the semilocal runs in VASP 6.6.1, with our own scripts for the search, the relaxations and the size correction", "known_error": "As it's run here, against 16 measured levels of s and p elements on a site (13 in Si or Ge), this method was 0.10 eV off on average, or 10% of the gap (42% at worst), and mostly too high, where guessing mid-gap is 31% off. That passed our mark. It gave no value for 2 more. The tests of the method as it's run here weren't blind: the calculation, and our rules for which values count, were refined after results on those cases had been seen, though nothing was fitted to them."}, "values": {"stable_charges": null, "transition_levels": null}}}, "agreement": "No functional gave this defect settled charges or levels, so there are none to compare.", "explaining_quantities": {"about": "These are for the first supercell, and the charges that came out stable, except those whose energy is only an estimate. Each functional relaxes from the last one's structure, and stops once it's predicted to gain under 8 meV more (16 in r²SCAN, after its first step), so distances may be a few hundredths of an Å off its own minimum, or still the last one's. One k-point can split bonds that should be equal, by as much as 6% for a soft centre in a narrow gap, and so a splitting of that size doesn't show a real distortion. A guest's move off its site may be false too. Orbitals are Kohn–Sham ones at the supercell's one k-point, which misses the band edges, and count from that functional's own valence-band top with no correction for the cell's charge, so they aren't transition levels. The nearest atoms needn't all be bonded.", "host_band_edges_on_r²SCAN's_structure_with_the_mean_potentials_aligned": {"r²SCAN": {"valence_band_top_eV": 0.0, "conduction_band_bottom_eV": 2.99}, "HSE06": {"valence_band_top_eV": -0.43, "conduction_band_bottom_eV": 3.45}}, "r²SCAN": {"moments_and_shares": "within VASP's atomic spheres", "nearest_atoms_of_the_replaced_atom_Å": {"O": [1.9, 1.9, 1.9, 2.07, 2.07, 2.07]}, "by_charge": {"-1": {"is_settled": false, "nearest_atoms_Å": {"O": [2.43, 2.44, 2.46, 2.47, 2.48, 2.97]}, "guest_off_its_site_Å": 0.79, "largest_move_of_a_host_atom_Å": 1.53, "the_cell's_moment_μB": 0, "highest_filled_orbital": {"eV": 0.02, "percent_on_the_guest": 0}, "lowest_empty_orbital": {"eV": 3.16, "percent_on_the_guest": 0}}, "-3": {"is_settled": false, "nearest_atoms_Å": {"O": [2.24, 2.29, 2.38, 2.39, 2.42, 2.51]}, "guest_off_its_site_Å": 0.25, "largest_move_of_a_host_atom_Å": 0.78, "the_cell's_moment_μB": 0, "highest_filled_orbital": {"eV": -0.02, "percent_on_the_guest": 1}, "lowest_empty_orbital": {"eV": 3.18, "percent_on_the_guest": 0}}}}, "HSE06": {"moments_and_shares": "Hirshfeld's and Voronoi's, in our DFT code", "nearest_atoms_of_the_replaced_atom_Å": {"O": [1.88, 1.88, 1.89, 2.09, 2.09, 2.09]}, "by_charge": {"+1": {"is_settled": false, "nearest_atoms_Å": {"O": [2.47, 2.47, 2.47, 2.49, 2.5, 2.97]}, "guest_off_its_site_Å": 0.72, "largest_move_of_a_host_atom_Å": 1.73, "the_cell's_moment_μB": 0, "highest_filled_orbital": {"eV": -0.08, "percent_on_the_guest": 0}, "lowest_empty_orbital": {"eV": 2.09, "percent_on_the_guest": 0}}, "-1": {"is_settled": false, "nearest_atoms_Å": {"O": [2.43, 2.46, 2.46, 2.48, 2.49, 2.98]}, "guest_off_its_site_Å": 0.76, "largest_move_of_a_host_atom_Å": 1.55, "the_cell's_moment_μB": 0, "highest_filled_orbital": {"eV": -0.06, "percent_on_the_guest": 0}, "lowest_empty_orbital": {"eV": 4.12, "percent_on_the_guest": 0}}, "-3": {"is_settled": false, "nearest_atoms_Å": {"O": [2.25, 2.3, 2.37, 2.4, 2.42, 2.52]}, "guest_off_its_site_Å": 0.23, "largest_move_of_a_host_atom_Å": 0.76, "the_cell's_moment_μB": 0, "highest_filled_orbital": {"eV": -0.15, "percent_on_the_guest": 0}, "lowest_empty_orbital": {"eV": 4.17, "percent_on_the_guest": 0}}}}, "DD-RSH-CAM": {"moments_and_shares": "Hirshfeld's and Voronoi's, in our DFT code", "nearest_atoms_of_the_replaced_atom_Å": {"O": [1.88, 1.88, 1.88, 2.09, 2.09, 2.1]}, "by_charge": {"+1": {"is_settled": false, "nearest_atoms_Å": {"O": [2.47, 2.47, 2.48, 2.48, 2.51, 2.95]}, "guest_off_its_site_Å": 0.71, "largest_move_of_a_host_atom_Å": 1.74, "the_cell's_moment_μB": 0, "highest_filled_orbital": {"eV": -0.11, "percent_on_the_guest": 0}, "lowest_empty_orbital": {"eV": 2.65, "percent_on_the_guest": 0}}, "-1": {"is_settled": false, "nearest_atoms_Å": {"O": [2.44, 2.46, 2.47, 2.48, 2.48, 2.99]}, "guest_off_its_site_Å": 0.74, "largest_move_of_a_host_atom_Å": 1.55, "the_cell's_moment_μB": 0, "highest_filled_orbital": {"eV": -0.12, "percent_on_the_guest": 0}, "lowest_empty_orbital": {"eV": 4.77, "percent_on_the_guest": 0}}, "-3": {"is_settled": false, "nearest_atoms_Å": {"O": [2.23, 2.28, 2.36, 2.4, 2.4, 2.52]}, "guest_off_its_site_Å": 0.21, "largest_move_of_a_host_atom_Å": 0.65, "the_cell's_moment_μB": 0, "highest_filled_orbital": {"eV": -0.2, "percent_on_the_guest": 0}, "lowest_empty_orbital": {"eV": 4.85, "percent_on_the_guest": 0}}}}}, "structure": {"host": {"relaxed_in": "r²SCAN", "relaxed_by": "our DFT code", "cell": {"a": 5.734, "c": 14.243}, "sites": [["Pb", "3a", 0, 0, 0], ["Pb", "3a", 0, 0, 0.4975], ["Zr", "3a", 0, 0, 0.7297], ["Ti", "3a", 0, 0, 0.2297], ["O", "9b", 0.1667, 0.8333, 0.2936], ["O", "9b", 0.1768, 0.8232, 0.7988]], "starting_structure": "a calculated one from the Materials Project"}, "defect_in_r²SCAN": {"supercell_vectors_Å": [[5.734, -6.621, -4.748], [-2.867, 8.276, -4.748], [5.734, 6.621, 4.748]], "the_16_nearest_atoms_from_the_guest_by_charge_Å": {"-1, not settled": [["O", -2.34, -0.37, 0.57], ["O", 2.4, -0.19, 0.36], ["O", -0.8, 2.27, 0.53], ["O", -0.71, -1.4, -1.9], ["O", 0.78, 1.22, -2.02], ["O", -1.96, 1.15, -1.9], ["Pb", -0.36, -3.29, 0.9], ["Pb", -0.37, 0.43, 3.39], ["Pb", 2.55, -1.51, -1.78], ["Pb", 2.49, 2.32, 0.76], ["Zr", 2.43, -1.5, 2.06], ["Pb", -3.01, -1.21, -1.44], ["Pb", -0.6, 3.16, -1.58], ["Pb", -3.07, 1.86, 0.76], ["Pb", -0.55, 0.25, -3.63], ["O", 0.74, -2.23, 2.84]], "-3, not settled": [["O", 1.99, -0.46, 0.91], ["O", -2.03, -0.74, 0.75], ["O", -0.6, 2.15, 0.81], ["O", -0.32, -1.55, -1.79], ["O", 1.09, 1.18, -1.82], ["O", -1.63, 0.96, -1.65], ["Pb", -2.68, -1.54, -1.27], ["Pb", -0.27, 3.09, -1.26], ["Pb", 2.85, -1.49, -1.06], ["Pb", -0.23, 0.14, -3.41], ["Pb", -2.85, 1.58, 1.15], ["Pb", 2.78, 1.75, 1.23], ["Pb", -0.09, -3.35, 1.31], ["Pb", -0.2, 0.15, 3.65], ["Zr", 2.76, -1.6, 2.3], ["Zr", -3.04, -1.55, 2.25]]}}}, "notes": {"on all the methods": ["Charges from +1 to −3 were calculated, in a supercell of 60 atoms whose images lie 10.0 Å apart. There, at one mean-value k-point, away from Γ, VASP relaxed 26 defect structures with PBEsol, and then, with r²SCAN, the best at each charge that the defect held. A relaxation stops, often at its first step in the second functional, once it is predicted to gain under 4 meV more in the first or 8 meV in the second (16 after its first step), and that gain is counted. One that runs out of steps may have up to 50 meV left. The size correction (after Kumagai and Oba) uses a static permittivity of 30 to 177 by axis.", "At a charge of +1, 0, −1, −2 and −3 at least one starting structure didn't settle, or moved atoms too far out for this cell, and is left out.", "Only the nearest neighbours are listed, so longer bonds may be left out.", "Every value leaves out spin–orbit coupling, which in r²SCAN narrows the host's gap by 0.03 eV (1%).", "The host was relaxed with its symmetry kept. On a coarser k-mesh that both codes took, VASP's gap with the supercell's PAW files differs from our DFT code's in HSE06 by −0.056 eV (−1.4%), and in DD-RSH-CAM by +0.013 eV (+0.3%). The conduction-band bottom is set by our DFT code's gap, so depths below it from VASP's cells would change by as much against VASP's own.", "DD-RSH-CAM's share of exact exchange comes from the electronic permittivity in r²SCAN, and wasn't made self-consistent. Fitted to the screening in the random-phase approximation on r²SCAN's bands, its inverse range is 1.40 Å⁻¹.", "The search can miss a lower structure. In the quickest 59 settled defects of a random sample, twelve further random starting structures at each charge that they held lowered the least energy at some Fermi level by over 0.1 eV in 8, in r²SCAN's first supercell, and by up to 1.3 eV (26% of that gap). This record's search had no such random structures.", "To scale any error here, 0.1 eV is 2.6% of this crystal's gap in HSE06. The tests and other runs of ours that the methods' notes cite mostly used earlier builds of the programs."], "on r²SCAN": ["The band edges are HSE06's, by our DFT code, 3.9 eV apart, with the top placed by VASP. Aligned by the mean electrostatic potential, HSE06's valence-band top lies 0.43 eV below r²SCAN's, and its conduction-band bottom 0.46 eV above r²SCAN's, whose gap is 2.99 eV with the supercell's settings. Unless it is said below, a deep level stays put while those edges move, so its depth changes by that edge's shift.", "The defect's levels aren't settled, since at a charge of 0, −2 and −3 a rearrangement reached the far half of the cell. Started from the same rearrangement, the perfect supercell gains nothing that matters in PBEsol, so the rearrangement is the defect's own, and reaches too far for this cell.", "The study goes on without counting those runs of the defect, so none of the numbers below is settled. That leaves no calculated state at a charge of 0, though one there may be stable. It may lie far lower, so any formation energy below may be far too high, and any charge beyond those that were calculated is a guess. As the Fermi level rises through the gap, the defect's charge goes from 0 to −1, then −3. (0/−1) isn't settled: at a charge of 0, a state that holds its hole may be missing. (−1/−3) lies 1.28 eV above the valence-band top and 2.60 eV below the conduction-band bottom. It takes more than one electron at once (negative U), and there the charge −2 lies 0.31 eV higher with its hole self-trapped (and its self-interaction taken out). It isn't known whether the defect can turn positive.", "At a charge of −3, it has 6 O at 2.24 to 2.51 Å, where Ti had 6 O at 1.89 to 2.09 Å, and lies 0.3 Å off the site, and one O atom has moved 0.8 Å away from the defect's site. At a charge of −1, it has 5 O at 2.43 to 2.48 Å, where Ti had 6 O at 1.89 to 2.09 Å (of which 1 O is now 2.97 Å away), and lies 0.8 Å off the site, and one O atom has moved 1.5 Å away from the defect's site, and two O have formed a bond of 1.49 Å.", "Formation energy, not settled: 2.69 eV with the Fermi level in mid-gap (5.94 eV or less at the valence-band top and −3.13 eV at the conduction-band bottom), under the conditions of growth that favour the defect most, with chemical potentials, counted from the elements at 0 K, of −2.38 eV for K and −8.05 eV for Ti, in equilibrium with O₂ gas at 1000 K and 1 bar, solid PbO from the Materials Project, solid PbTiO₃ from the Materials Project and solid K₂Ti₃O₇ (structure by analogy). Where the energy is below zero, the defect would form until it had moved the Fermi level. These energies put the crystal 31 meV per atom above its competing phases of other formulas, so it is taken as level with them, which narrows the chemical potentials' range or fixes them.", "At a charge of −2 the defect can capture an electron from the conduction-band bottom, which frees 2.91 eV. Its luminescence isn't settled, since its levels aren't, so these numbers are only for information. The atoms then move, by 4.4 amu^½ Å in mass-weighted distance, and give 1.31 eV to phonons, so the emission peaks at 1.60 eV. Of that relaxation, 0.33 eV is the correction for the cell's size, mostly for the ions' polarisation beyond it. The motion and its forces are only those within the cell. By the forces that set off that motion, the phonons' mean energy is 57 meV, and so the Huang–Rhys factor is 23. That makes the band 0.65 eV wide at half its height in the cold, and 0.72 eV at 300 K. The two states' parabolas cross 0.49 eV up, which is the classical barrier to capture without light. Any error in HSE06's gap passes into these energies. This capture is at the level (−2/−3), 0.97 eV above the valence-band top and 2.91 eV below the conduction-band bottom. That isn't among the levels above, since the state at a charge of −2 misses being stable by 0.31 eV where it comes nearest. In that state the hole traps itself. It is shared by two O, which close from 2.47 to 2.15 Å and hold 39% of its orbital each.", "These further numbers aren't settled. States at a charge of 0, −2 and −3 aren't counted, since a rearrangement reached the far half of the cell. A state at a charge of +1 isn't counted, since this method can't put a further, loosely held hole on the same footing as the trapped first one. If they are counted, then by r²SCAN's own states, at +1, 0, −1, −2 and −3, without the trapped one, the metastable (0/−1) lies 0.65 eV above the valence-band top, (+1/−1) lies 0.68 eV above the valence-band top, (−1/−3) lies 1.05 eV above the valence-band top, the uncounted state at a charge of 0 misses being stable by 0.03 eV and the uncounted state at a charge of −2 misses being stable by 0.54 eV. The formation energy in mid-gap is then 2.22 eV, under the conditions of growth that favour the defect most.", "The chemical potentials rest on energies at 0 K in r²SCAN, by our DFT code, of the elements, the host and any competing phases, each relaxed within its symmetry and searched for lower magnetic states in small cells. Those phases were picked from lists of known and predicted crystals by earlier calculations and learned potentials' estimates, so one may have been missed. Unmeasured cells that seem to be only the host with a little of the guest weren't counted.", "The potentials depend on a compound of which our lists have no measured structure. If it isn't really so stable, the defect would usually cost less.", "This K has no valence electron left to give once the defect's charge is −3, so at −1 the further holes are on the host's atoms."], "on HSE06": ["The defect's levels aren't settled, since at a charge of 0, −2 and −3 a rearrangement reached the far half of the cell. Started from the same rearrangement, the perfect supercell gains nothing that matters in PBEsol, so the rearrangement is the defect's own, and reaches too far for this cell. The study goes on without counting those runs of the defect, so none of the numbers below is settled. That leaves no calculated state at a charge of 0, though one there may be stable. It may lie far lower, so any formation energy below may be far too high, and any charge beyond those that were calculated is a guess.", "Our DFT code then relaxed the perfect cell and eight of the defect's structures in HSE06, on the same lattice. The perfect cell's atoms moved by up to 0.04 Å, which gained 0.07 eV, and the defect's structures were given the same moves beforehand. The valence-band top and the gap of 3.92 eV are HSE06's by our DFT code for the crystal's own cell, whose atoms were relaxed likewise, but on a k-mesh and with its symmetry kept. That widened the gap by 0.04 eV.", "At each structure's end our DFT code searched for a lower electronic state, with the net spin free. The atoms were held in that search, so it can miss a state that is lower only once they have moved. For the states that count it found none more than 0.03 eV lower.", "At a charge of −2 the defect was also relaxed from the structure and spin that it has in DD-RSH-CAM, which gave no clearly lower state that it holds tightly.", "As the Fermi level rises through the gap, the defect's charge goes from +1 to −1, then −3. (+1/−1) isn't settled: at a charge of 0, a state that holds its hole may be missing. Whatever that state's energy, the charges +1 and −1 cross 0.65 eV above the valence-band top and 3.27 eV below the conduction-band bottom, so the acceptor level is at least that deep. The charge of +1 may not be stable at all, since the state at a charge of 0 may lie lower. (−1/−3) lies 1.29 eV above the valence-band top and 2.63 eV below the conduction-band bottom. It takes more than one electron at once (negative U), and there the charge −2 lies 0.60 eV higher.", "Counting from the valence-band top, the study from r²SCAN's energies, in HSE06's gap of 3.88 eV on r²SCAN's structure, has (0/−1) not settled; (−1/−3) at 1.28 eV.", "At a charge of −3, it has 6 O at 2.25 to 2.52 Å, where Ti had 6 O at 1.87 to 2.11 Å, and one O atom has moved 0.8 Å away from the defect's site. At a charge of −1, it has 5 O at 2.43 to 2.49 Å, where Ti had 6 O at 1.87 to 2.11 Å (of which 1 O is now 2.98 Å away), and lies 0.8 Å off the site, and one O atom has moved 1.6 Å away from the defect's site, and two O have formed a bond of 1.44 Å. At a charge of +1, it has 6 O at 2.47 to 2.97 Å, where Ti had 6 O at 1.87 to 2.11 Å, and lies 0.7 Å off the site, and one O atom has moved 1.7 Å away from the defect's site, and two O have formed a bond of 1.41 Å.", "The defect's own relaxation in HSE06 gained 0.17 eV at +1, 0.13 eV at −1, 0.10 eV at −2 and 0.11 eV at −3.", "These further numbers aren't settled. States at a charge of 0, −2 and −3 aren't counted, since a rearrangement reached the far half of the cell before the hybrid's own relaxation. If they are counted, then by HSE06's own states, at +1, 0, −1, −2 and −3, the metastable (0/−1) lies 0.45 eV above the valence-band top, (−1/−3) lies 1.11 eV above the valence-band top, the uncounted state at a charge of 0 misses being stable by 0.20 eV and the uncounted state at a charge of −2 misses being stable by 0.82 eV.", "This K has no valence electron left to give once the defect's charge is −3, so at −1 and +1 the further holes are on the host's atoms."], "on DD-RSH-CAM": ["The defect's levels aren't settled, since at a charge of 0, −2 and −3 a rearrangement reached the far half of the cell. Started from the same rearrangement, the perfect supercell gains nothing that matters in PBEsol, so the rearrangement is the defect's own, and reaches too far for this cell. The study goes on without counting those runs of the defect, so none of the numbers below is settled. That leaves no calculated state at a charge of 0, though one there may be stable. It may lie far lower, so any formation energy below may be far too high, and any charge beyond those that were calculated is a guess.", "Our DFT code then relaxed the perfect cell and seven of the defect's structures in DD-RSH-CAM, on the same lattice. The perfect cell's atoms moved by up to 0.06 Å, which gained 0.17 eV, and the defect's structures were given the same moves beforehand. The valence-band top and the gap of 4.42 eV are DD-RSH-CAM's by our DFT code for the crystal's own cell, whose atoms were relaxed likewise, but on a k-mesh and with its symmetry kept. That widened the gap by 0.05 eV. DD-RSH-CAM's share of exact exchange falls from 100% at short range to 16% at long range, which is the inverse of the crystal's electronic permittivity, and is half way between at 0.3 Å. Where a band edge is made of d levels whose shell isn't full, DD-RSH-CAM's gap can be far too wide: by 1 to 3 eV in the monoxides from MnO to NiO (Liu et al., 2020, J. Phys.: Condens. Matter 32, 015502). In our tests it is 0.7 eV too wide in TiO₂, whose shell is empty, and in LiCoO₂, whose cobalt has no moment, it is 6.5 eV where HSE06 gives 4.2.", "At each structure's end our DFT code searched for a lower electronic state, with the net spin free. The atoms were held in that search, so it can miss a state that is lower only once they have moved. For the states that count it found none more than 0.03 eV lower.", "As the Fermi level rises through the gap, the defect's charge goes from +1 to −1, then −3. (+1/−1) isn't settled: at a charge of 0, a state that holds its hole may be missing. Whatever that state's energy, the charges +1 and −1 cross 0.87 eV above the valence-band top and 3.54 eV below the conduction-band bottom, so the acceptor level is at least that deep. The charge of +1 may not be stable at all, since the state at a charge of 0 may lie lower. (−1/−3) lies 1.56 eV above the valence-band top and 2.85 eV below the conduction-band bottom. It takes more than one electron at once (negative U), and there the charge −2 lies 0.50 eV higher.", "Counting from the valence-band top, the study from r²SCAN's energies, in HSE06's gap of 3.9 eV, has (0/−1) not settled; (−1/−3) at 1.28 eV. That puts (−1/−3) 2.60 eV below HSE06's conduction-band bottom.", "At a charge of −3, it has 6 O at 2.23 to 2.52 Å, where Ti had 6 O at 1.86 to 2.11 Å. At a charge of −1, it has 5 O at 2.44 to 2.48 Å, where Ti had 6 O at 1.86 to 2.11 Å (of which 1 O is now 2.99 Å away), and lies 0.7 Å off the site, and one O atom has moved 1.5 Å away from the defect's site, and two O have formed a bond of 1.43 Å. At a charge of +1, it has 6 O at 2.47 to 2.95 Å, where Ti had 6 O at 1.86 to 2.11 Å, and lies 0.7 Å off the site, and one O atom has moved 1.7 Å away from the defect's site, and two O have formed a bond of 1.40 Å.", "The defect's own relaxation in DD-RSH-CAM gained 0.36 eV at +1, 0.32 eV at −1, 0.30 eV at −2 and 0.32 eV at −3.", "At a charge of −1 the defect can capture an electron from the conduction-band bottom, which frees 2.35 eV. Its luminescence isn't settled, since its levels aren't, so these numbers are only for information. The atoms then move, by 13.2 amu^½ Å in mass-weighted distance, and give 2.01 eV to phonons, so the emission peaks at 0.35 eV. By the forces that set off that motion, the phonons' mean energy is 46 meV, and so the Huang–Rhys factor is 43. That makes the band 0.72 eV wide at half its height in the cold, and 0.85 eV at 300 K. The two states' parabolas cross 0.02 eV up, which is the classical barrier to capture without light. Any error in DD-RSH-CAM's gap passes into these energies. This capture is at the level (−1/−2), 2.06 eV above the valence-band top and 2.35 eV below the conduction-band bottom. That isn't among the levels above, since the state at a charge of −2 misses being stable by 0.50 eV where it comes nearest. In that state, with one unpaired electron and 85% of the atoms' spin on two O, it has 6 O at 2.29 to 2.68 Å, where Ti had 6 O at 1.86 to 2.11 Å, and lies 0.4 Å off the site, and one O atom has moved 1.0 Å away from the defect's site.", "These further numbers aren't settled. States at a charge of 0, −2 and −3 aren't counted, since a rearrangement reached the far half of the cell before the hybrid's own relaxation. If they are counted, then by DD-RSH-CAM's own states, at +1, 0, −1, −2 and −3, the metastable (0/−1) lies 0.58 eV above the valence-band top, (−1/−3) lies 1.44 eV above the valence-band top, the uncounted state at a charge of 0 misses being stable by 0.29 eV and the uncounted state at a charge of −2 misses being stable by 0.53 eV.", "This K has no valence electron left to give once the defect's charge is −3, so at −1 and +1 the further holes are on the host's atoms."]}, "run_times": ["HSE06 single point, with a search for lower states, in our DFT code (60 atoms): 232 s on 8 vCPUs (AMD EPYC).", "HSE06 relaxation, with a search for lower states, in our DFT code, 9 runs (60 atoms): 218 to 1,621 s each on 8 vCPUs (AMD EPYC, Intel Xeon).", "HSE06 band edges of the host in our DFT code (10 atoms): 26 s on 16 vCPUs (AMD EPYC).", "HSE06 relaxation of the host's own cell in our DFT code (10 atoms): 149 s on 8 vCPUs (Intel Xeon).", "HSE06 band edges of the host in our DFT code (10 atoms): 80 s on 8 vCPUs (Intel Xeon).", "DD-RSH-CAM single point, with a search for lower states, in our DFT code, 2 runs (60 atoms): 562 to 6,004 s each on 8 vCPUs (AMD EPYC, Intel Xeon).", "DD-RSH-CAM relaxation, with a search for lower states, in our DFT code, 9 runs (60 atoms): 348 to 6,713 s each on 8 vCPUs (AMD EPYC, Intel Xeon).", "DD-RSH-CAM band edges of the host in our DFT code (10 atoms): 46 s on 16 vCPUs (AMD EPYC).", "DD-RSH-CAM relaxation of the host's own cell in our DFT code (10 atoms): 126 s on 8 vCPUs (AMD EPYC).", "DD-RSH-CAM band edges of the host in our DFT code (10 atoms): 94 s on 8 vCPUs (AMD EPYC)."]}